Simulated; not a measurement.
{"material": "amorphous SiO₂/largely crystalline HfO₂ with an oxide layer of 50% Lu and 50% Nb, at 3.6×10¹⁴ cations/cm²", "family": "thinner and thicker dipole layers between amorphous silica and largely crystalline hafnia", "design": {"dopant": "Lu", "codopant": "Nb", "share": 50, "cations": 4}, "added_cations_1e14_per_cm2": {"Lu": 1.81, "Nb": 1.81}, "method": "Learned potentials made this structure. NEP89 quenched the two films, and PET-MAD relaxed them, and then, with every mass set to 25 u, melted the middle of the stack at 5000 K, held it at 3200 K for 4.5 ps, cooled it to 1400 K in 9 ps and then to 100 K, and relaxed it. r²SCAN at 500 eV (PAW, Γ point, dipole correction) then relaxed it for up to 12 steps, towards 0.12 eV/Å. Atoms tagged 0 stayed where the potentials put them, and those tagged 2 moved as one body. The undoped stacks' and crystalline oxides' values were calculated beforehand in the DFT code, with the same PAW files. A threshold shift is the vacuum step of a blank, which is the same stack with a layer of HfO₂, less this stack's. The blank's layer has as many cations as this one. What HSE06 adds to the blank is taken from a blank with eight. No cell was tested for whether bonds still join the silica to the hafnia.", "check_against_measurements": "At this dose the method failed its check. With La, Al and Y, mean shifts from the blank were 0.165 V off, where predicting no shift gives 0.166, though the three came out in the measured order. From the stack with no layer, which wasn't the check's zero, they were 0.05 V off. The measured values were interpolated or scaled from other doses, and the other elements and quantities are unchecked at this one. No measured shift was compared for Lu. No measured shift was compared for Nb.", "limits": "There is no silicon channel, gate metal or fixed charge, and the layer was put at the interface by hand. The potentials have no explicit long-range electrostatics. PET-MAD's energies favour large dipoles more than r²SCAN's do, so it probably exaggerates differences between layers. The slab's free faces can set its gap. The melt's height is fixed by an assumed volume for each oxide, which the added thickness mostly repeats.", "note": "This is one small glass. Its step scatters from glass to glass by 0.6 to 1.2 V, depending on the layer, so only the mean of many is a prediction. A state's shares are as the DFT code divides it among the atoms, and another division would give other shares.", "zero_of_the_shifts": "The blank only adds HfO₂ to HfO₂, which should shift nothing, yet its vacuum step lies 0.21 ± 0.05 V from that of the stack with no layer, for an unknown cause. So the zero of these shifts is unsure by about that much, and those from the blank were mostly more negative than the measured ones. This layer's mean shift is negative from the blank and positive from the stack with no layer, so the calculation doesn't show which way it moves a threshold.", "threshold_shift_of_all_cells_V": {"mean": -0.045, "standard_error": 0.076, "cells": 127, "mean_from_the_stack_with_no_layer": 0.175}, "r2SCAN": {"vacuum_step_hafnia_less_silica_eV": 0.566, "slab_gap_eV": 2.663, "highest_filled_state_shares": {"Si": 0.0, "O": 0.96, "Hf": 0.04, "Nb": 0.0, "Lu": 0.0}, "lowest_empty_state_shares": {"Si": 0.01, "O": 0.34, "Hf": 0.03, "Nb": 0.62, "Lu": 0.01}, "threshold_shift_V": -1.912, "largest_force_left_eV_per_angstrom": 0.091, "dopants": {"Lu": {"effective_coordination_number": 5.08, "oxygen_bond_angstrom": 2.216, "share_of_its_oxygens_on_Si": 0.6, "share_of_its_oxygens_on_Hf": 0.6}, "Nb": {"effective_coordination_number": 3.96, "oxygen_bond_angstrom": 1.879, "share_of_its_oxygens_on_Si": 0.44, "share_of_its_oxygens_on_Hf": 0.33}}, "Si_O_Si_bridges": 43, "oxygens_on_one_Si": 10, "O_O_bonds": 0}, "structure_from_the_learned_potentials": {"cell_angstrom": [10.5, 10.5, 28.0], "elements": "Si O Si O O Si Si O Si O O O O Si O Si O O O O Si O Si O O Si Si Si O O O O Si O O Si O O O Si O O O Si O Si O O O O O O O Si Si O O O O O O O Si Si Si O Si O O Si O O Hf Hf Hf Hf Hf O O O Hf Hf O Hf Hf O O O O O O Hf O O O O O O Hf Hf O Hf O O O O O O Hf O O O Hf O Hf O Hf Hf O O O O O Hf O Hf O O O O O Hf Hf O Hf Hf O O O O O O O O O O Nb O Lu O Lu Nb O O O O", "tags": "111100101001000000000101111000010101001010100010101100110001111111110011222122222111221121121212111112121112121222121121221212121221122121112122111111111111", "positions_angstrom": [[7.113, 4.782, 9.075], [5.034, 2.392, 11.784], [1.045, 1.834, 11.306], [10.27, 0.015, 15.045], [0.617, 8.298, 5.743], [5.634, 7.336, 8.424], [5.409, 3.952, 11.453], [6.863, 6.361, 8.873], [8.873, 9.445, 10.857], [8.092, 10.269, 7.819], [0.619, 5.64, 5.879], [4.906, 8.08, 9.675], [3.835, 1.949, 5.253], [0.667, 4.243, 6.709], [4.625, 6.351, 7.598], [8.202, 0.136, 6.225], [4.425, 3.103, 7.494], [7.179, 9.641, 5.413], [0.771, 4.534, 8.307], [8.822, 2.155, 8.454], [4.677, 1.736, 8.333], [5.926, 4.048, 9.898], [8.435, 2.931, 7.087], [2.446, 9.259, 9.797], [8.237, 7.904, 10.638], [2.984, 6.052, 11.618], [3.958, 1.309, 11.215], [1.352, 7.004, 6.339], [7.817, 1.752, 6.102], [5.42, 7.312, 5.251], [9.778, 3.491, 6.387], [10.345, 9.344, 10.244], [3.579, 0.453, 5.896], [9.024, 6.219, 12.331], [2.006, 3.444, 6.276], [3.785, 8.805, 10.611], [9.753, 10.49, 5.745], [1.272, 7.04, 7.972], [3.394, 7.633, 11.685], [5.799, 8.831, 5.818], [4.344, 10.21, 11.292], [2.869, 7.014, 5.79], [2.55, 1.602, 11.992], [7.788, 0.97, 8.868], [6.238, 1.427, 8.657], [0.658, 9.84, 6.241], [8.359, 4.983, 10.119], [2.009, 0.063, 5.686], [10.395, 6.476, 10.057], [0.725, 9.852, 7.85], [8.045, 0.235, 10.304], [9.612, 8.515, 17.453], [3.978, 0.544, 7.474], [3.627, 3.347, 6.099], [1.872, 6.026, 14.586], [1.095, 1.098, 9.843], [5.976, 8.555, 7.411], [4.214, 4.76, 5.5], [7.401, 4.099, 7.61], [2.012, 5.746, 12.919], [8.785, 9.491, 12.503], [3.812, 1.77, 9.681], [8.937, 6.398, 10.681], [1.086, 5.915, 9.125], [7.232, 3.588, 13.69], [4.192, 4.982, 11.705], [1.064, 10.026, 9.411], [2.419, 7.426, 15.125], [4.566, 9.791, 5.335], [4.319, 6.324, 5.995], [0.603, 3.359, 11.44], [2.311, 5.772, 10.164], [6.901, 4.378, 21.217], [9.488, 2.625, 22.315], [4.238, 9.627, 22.308], [2.74, 4.736, 17.66], [9.491, 9.625, 22.313], [8.342, 0.878, 22.741], [5.492, 6.126, 20.732], [2.77, 6.127, 20.928], [1.654, 4.378, 21.219], [5.577, 6.035, 18.576], [4.208, 4.442, 19.04], [0.166, 2.477, 18.397], [9.488, 6.124, 22.315], [5.532, 4.381, 22.692], [9.242, 3.294, 17.444], [1.396, 4.046, 18.92], [0.282, 7.88, 22.681], [4.037, 9.347, 17.451], [4.261, 0.935, 18.812], [1.655, 7.878, 21.212], [2.547, 4.731, 15.362], [8.34, 4.378, 22.743], [3.604, 2.912, 17.152], [0.281, 4.373, 22.689], [6.058, 2.656, 14.249], [1.479, 0.833, 19.068], [2.546, 7.963, 17.136], [2.898, 0.721, 17.399], [1.53, 9.742, 16.983], [6.904, 7.873, 21.213], [3.75, 6.552, 17.85], [2.768, 2.63, 20.931], [6.711, 0.933, 19.163], [3.914, 0.976, 15.499], [5.913, 5.371, 16.78], [0.243, 2.62, 20.733], [5.256, 2.721, 18.672], [8.022, 6.124, 20.921], [6.398, 7.909, 18.988], [5.489, 2.636, 20.732], [6.905, 0.878, 21.214], [2.767, 9.628, 20.92], [0.346, 9.615, 18.668], [5.531, 0.879, 22.68], [5.958, 1.179, 15.552], [5.682, 9.803, 18.61], [8.342, 7.871, 22.741], [8.564, 5.918, 17.344], [8.017, 2.63, 20.927], [3.091, 7.882, 22.738], [1.326, 2.05, 16.753], [4.238, 2.629, 22.318], [1.629, 8.122, 19.032], [1.652, 0.878, 21.214], [8.54, 2.799, 13.05], [3.091, 0.876, 22.739], [1.197, 6.267, 17.165], [0.24, 9.629, 20.728], [5.532, 7.878, 22.684], [8.725, 10.058, 16.386], [7.579, 4.27, 16.878], [3.091, 4.381, 22.749], [4.24, 6.128, 22.317], [9.926, 6.784, 16.437], [5.49, 9.624, 20.725], [6.711, 10.093, 16.754], [6.375, 2.469, 16.939], [6.774, 4.289, 19.0], [0.247, 6.123, 20.734], [9.535, 0.578, 17.891], [0.282, 0.873, 22.687], [8.014, 9.625, 20.931], [0.405, 2.636, 14.22], [6.6, 4.421, 12.438], [8.201, 7.818, 13.319], [7.964, 4.506, 14.804], [10.162, 4.36, 13.048], [0.217, 5.865, 14.655], [2.474, 2.623, 15.113], [9.679, 1.23, 13.829], [7.922, 0.782, 14.808], [0.025, 0.872, 12.176], [6.5, 7.82, 13.332], [8.757, 8.089, 15.083]]}, "structure_after_r2SCAN": {"cell_angstrom": [10.5, 10.5, 28.0], "elements": "Si O Si O O Si Si O Si O O O O Si O Si O O O O Si O Si O O Si Si Si O O O O Si O O Si O O O Si O O O Si O Si O O O O O O O Si Si O O O O O O O Si Si Si O Si O O Si O O Hf Hf Hf Hf Hf O O O Hf Hf O Hf Hf O O O O O O Hf O O O O O O Hf Hf O Hf O O O O O O Hf O O O Hf O Hf O Hf Hf O O O O O Hf O Hf O O O O O Hf Hf O Hf Hf O O O O O O O O O O Nb O Lu O Lu Nb O O O O", "tags": "111100101001000000000101111000010101001010100010101100110001111111110011222122222111221121121212111112121112121222121121221212121221122121112122111111111111", "positions_angstrom": [[7.189, 4.798, 9.071], [5.055, 2.374, 11.75], [1.077, 1.751, 11.307], [10.417, -0.377, 14.942], [0.617, 8.298, 5.743], [5.634, 7.336, 8.424], [5.544, 3.901, 11.452], [6.863, 6.361, 8.873], [8.937, 9.433, 10.874], [8.092, 10.269, 7.819], [0.619, 5.64, 5.879], [4.943, 8.091, 9.673], [3.835, 1.949, 5.253], [0.667, 4.243, 6.709], [4.625, 6.351, 7.598], [8.202, 0.136, 6.225], [4.425, 3.103, 7.494], [7.179, 9.641, 5.413], [0.771, 4.534, 8.307], [8.822, 2.155, 8.454], [4.677, 1.736, 8.333], [6.097, 3.97, 9.913], [8.435, 2.931, 7.087], [2.476, 9.22, 9.756], [8.372, 7.832, 10.74], [3.129, 6.001, 11.55], [3.979, 1.298, 11.203], [1.352, 7.004, 6.339], [7.817, 1.752, 6.102], [5.42, 7.312, 5.251], [9.778, 3.491, 6.387], [10.373, 9.303, 10.192], [3.579, 0.453, 5.896], [9.096, 6.037, 12.348], [2.006, 3.444, 6.276], [3.8, 8.792, 10.6], [9.753, 10.49, 5.745], [1.272, 7.04, 7.972], [3.415, 7.609, 11.648], [5.799, 8.831, 5.818], [4.354, 10.198, 11.271], [2.869, 7.014, 5.79], [2.594, 1.59, 12.01], [7.788, 0.97, 8.868], [6.238, 1.427, 8.657], [0.658, 9.84, 6.241], [8.5, 5.004, 10.007], [2.009, 0.063, 5.686], [10.571, 6.45, 10.158], [0.725, 9.852, 7.85], [8.068, 0.187, 10.283], [9.781, 8.127, 17.39], [3.978, 0.544, 7.474], [3.627, 3.347, 6.099], [2.071, 5.668, 14.479], [1.177, 1.076, 9.811], [5.976, 8.555, 7.411], [4.214, 4.76, 5.5], [7.401, 4.099, 7.61], [2.226, 5.55, 12.819], [8.836, 9.481, 12.516], [3.815, 1.77, 9.674], [9.097, 6.325, 10.732], [1.179, 5.892, 9.131], [7.324, 3.146, 13.624], [4.449, 5.067, 11.591], [1.1, 10.006, 9.402], [2.624, 7.055, 15.04], [4.566, 9.791, 5.335], [4.319, 6.324, 5.995], [0.562, 3.243, 11.454], [2.476, 5.708, 10.074], [7.148, 3.94, 21.116], [9.735, 2.186, 22.215], [4.485, 9.189, 22.208], [2.962, 4.308, 17.551], [9.737, 9.186, 22.212], [8.588, 0.44, 22.64], [5.739, 5.687, 20.632], [3.017, 5.689, 20.827], [1.901, 3.94, 21.119], [5.805, 5.628, 18.467], [4.438, 4.026, 18.914], [0.398, 2.041, 18.335], [9.734, 5.685, 22.214], [5.779, 3.942, 22.591], [9.474, 2.81, 17.346], [1.638, 3.613, 18.815], [0.528, 7.442, 22.581], [4.259, 8.938, 17.339], [4.472, 0.516, 18.68], [1.901, 7.44, 21.111], [2.726, 4.331, 15.194], [8.587, 3.94, 22.643], [3.813, 2.504, 17.016], [0.528, 3.935, 22.589], [6.135, 2.227, 14.149], [1.714, 0.395, 18.963], [2.8, 7.549, 17.045], [3.092, 0.292, 17.28], [1.728, 9.305, 16.874], [7.15, 7.434, 21.113], [4.007, 6.113, 17.683], [3.014, 2.192, 20.831], [6.926, 0.502, 19.053], [4.05, 0.553, 15.375], [6.288, 5.087, 16.672], [0.49, 2.182, 20.633], [5.457, 2.289, 18.586], [8.269, 5.685, 20.821], [6.624, 7.487, 18.887], [5.736, 2.198, 20.631], [7.152, 0.439, 21.113], [3.014, 9.19, 20.819], [0.571, 9.179, 18.578], [5.777, 0.441, 22.58], [6.094, 0.77, 15.493], [5.892, 9.375, 18.521], [8.588, 7.432, 22.64], [8.921, 5.433, 17.256], [8.264, 2.191, 20.826], [3.338, 7.443, 22.638], [1.517, 1.628, 16.656], [4.485, 2.191, 22.217], [1.872, 7.694, 18.922], [1.899, 0.439, 21.113], [8.565, 2.355, 12.891], [3.338, 0.438, 22.638], [1.433, 5.86, 17.058], [0.487, 9.19, 20.627], [5.779, 7.44, 22.584], [8.912, 9.689, 16.348], [7.832, 3.83, 16.855], [3.337, 3.943, 22.648], [4.486, 5.69, 22.217], [10.173, 6.426, 16.364], [5.737, 9.185, 20.624], [6.893, 9.691, 16.668], [6.555, 2.081, 16.834], [7.006, 3.855, 18.878], [0.494, 5.685, 20.634], [9.758, 0.164, 17.842], [0.528, 0.434, 22.587], [8.261, 9.187, 20.831], [0.438, 2.293, 14.19], [6.732, 4.184, 12.5], [8.304, 7.692, 13.253], [8.189, 3.977, 14.724], [10.079, 4.04, 13.173], [0.414, 5.517, 14.57], [2.599, 2.21, 14.984], [9.762, 0.846, 13.768], [8.075, 0.46, 14.803], [0.165, 0.652, 12.089], [6.607, 7.674, 13.313], [8.924, 7.752, 14.993]]}, "run_times": ["melt and quench of 2 cells with the learned potential PET-MAD, 64 runs (156 atoms): 2,317 to 8,830 s each on 4 vCPUs (AMD EPYC, Intel Xeon).", "r²SCAN relaxation, 128 runs (156 atoms): 82 to 700 s each on 16 vCPUs (AMD EPYC, Intel Xeon).", "HSE06 single point, 4 runs (156 atoms): 394 to 645 s each on 16 vCPUs (AMD EPYC, Intel Xeon)."]}